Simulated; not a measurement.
{"formula": "LiMnTiO4", "space_group": "C2/c", "property": "orbital make-up of the electronic states", "method": {"name": "r²SCAN+U (U = 1.7 eV on Mn and 1.4 eV on Ti), with Löwdin's projections of the states", "program": "our DFT code", "known_error": "In our tests on eleven compounds of Cr to Ni, VASP's U, which acts on other orbitals than our DFT code's, gave the d states 1 to 9 points more of the valence edge, in one made the lowest empty state another band's, and moved the d states' centre up by up to 0.4 eV and the anion's p down by up to 0.6 in the five where those were compared, while another choice of orbitals often changes a share by 10 to 60% of itself."}, "notes": ["Our DFT code projects the states on free atoms' orbitals, made orthogonal by Löwdin's method, and our own script averages over energy, so counts and shares are approximate.", "A shell's centre is the mean energy of the middle 80% of its filled states, over all its element's atoms, and its marks are the means around their 10% and 90% points. Its count includes its share of the bonds, so a formally empty shell has one too.", "What a shell has below the lowest energy that is counted, as in the 2s bands of N, O and F, is left out, so its count can be short.", "Energies are from the valence-band top, and states are counted down to −12 eV. A shell may have gaps between its marks, so its centre is a mean and needn't be a level. Weight in a distant band can pull a mark far out, and the centre too.", "The U lowers the filled states of the shell that it acts on and raises the empty ones, so these figures depend on its size.", "The shares of the highest filled and the lowest empty state are means over any states that are degenerate with them. Those within 0.3 eV can differ, since a flatter band nearby can outweigh that state.", "The rest of the states lies in shells that aren't named, such as most elements' outer s, or in no orbital, as between the atoms. Most metals' empty p shells aren't projected on, so their neighbours' counts and shares take in part of that weight.", "The remaining notes are on the crystal's structure and ground state.", "In our tests on oxides, the gap in r²SCAN with a U missed measured ones by 0.5 eV on average, and was about as often too wide as too narrow.", "r²SCAN+U can choose the wrong magnetic order, or give one to a crystal that really has none.", "With a U, an order of the d orbitals can distort a crystal far more than it really does."], "caution": "The crystal's structure or ground state is in some doubt; see the notes after the results.", "values": {"filled_shells": {"Mn 3d": {"electrons_per_atom": 4.9, "centre_eV": -3.84, "lower_mark_eV": -5.9, "upper_mark_eV": -1.1}, "Ti 3d": {"electrons_per_atom": 1.9, "centre_eV": -4.51, "lower_mark_eV": -5.8, "upper_mark_eV": -2.6}, "O 2p": {"electrons_per_atom": 5.0, "centre_eV": -3.66, "lower_mark_eV": -5.5, "upper_mark_eV": -1.8}}, "shares_within_0.3_eV_of_the_valence_band_top_percent": {"O 2p": 50, "Mn 3d": 42, "Ti 3d": 5, "the rest": 3}, "shares_within_0.3_eV_of_the_conduction_band_bottom_percent": {"Mn 3d": 43, "O 2p": 27, "Ti 3d": 26, "the rest": 5}, "shares_of_the_highest_filled_state_percent": {"O 2p": 52, "Mn 3d": 40, "Ti 3d": 3, "the rest": 4}, "shares_of_the_lowest_empty_state_percent": {"Mn 3d": 49, "Ti 3d": 24, "O 2p": 22, "the rest": 5}}, "structure": {"cell": {"a": 8.198, "b": 8.232, "c": 5.969, "beta": 132.54}, "sites": [["Li", "4e", 0, 0.3744, 0.25], ["Mn", "4c", 0.25, 0.25, 0], ["Ti", "4a", 0, 0, 0], ["O", "8f", 0.0186, 0.2338, 0.002], ["O", "8f", 0.2189, 0.0113, 0.9567]], "relaxed_in": "r²SCAN+U (U = 1.7 eV on Mn and 1.4 eV on Ti)", "starting_structure": "a calculated one from the Materials Project"}, "ground_state": {"method": "r²SCAN+U", "program": "our DFT code", "energy_above_hull_meV_per_atom": 27, "magnetic_order": "antiferromagnetic"}, "notes_on_the_results": {"notes": ["The remaining notes are on the crystal's structure and ground state.", "The crystal's relaxation began in space group Imma with 14 atoms in the primitive cell, and didn't keep that symmetry.", "Against the structure on which the magnetic orders were first compared, the lowest one's relaxation strains the crystal by up to 4.2% and shifts atoms by up to 0.11 Å.", "The electrons with a U may settle in several states, and this is the lowest that a search found in this cell."]}, "run_times": {"this_property": ["Our DFT code, r²SCAN+U single point with density of states (28 atoms, 48 k-points, 567-point k-mesh for the density of states, spin-polarised): 5.8 min on 16 vCPUs (AMD EPYC)."]}}